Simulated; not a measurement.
{"formula": "Sc2FeZn", "space_group": "P4/mmm", "property": "Bader charges", "method": {"name": "r²SCAN, with Bader's analysis of the density", "program": "our DFT code", "known_error": "In our tests on over 100 crystals, our DFT code's and VASP's mean charges of an element differed by 0.01 e in the median, and by about 0.3 e at most, in perchlorates, where our DFT code's match a calculation with all the electrons."}, "notes": ["A Bader charge is not an oxidation state: in a salt it's usually smaller, and in an alloy it also counts how the atoms share the space.", "Our own script averages the atoms' charges, and gives any maximum of the density on a bond between two like atoms of a non-metal or metalloid to those atoms.", "Electrons between the atoms, as in an electride, count as an atom's unless the density has a maximum there.", "The remaining notes are on the crystal's structure and ground state.", "r²SCAN puts the magnetic metals Cr, Fe and Co too low in energy beside many of their compounds, so one that has been made can seem unstable, most of all where that element is among its competing phases.", "r²SCAN can give a metal moments that are too large, or that the real one lacks, and can choose the wrong order."], "structure": {"cell": {"a": 3.246, "c": 6.722}, "sites": [["Sc", "2g", 0, 0, 0.2378], ["Fe", "1c", 0.5, 0.5, 0], ["Zn", "1d", 0.5, 0.5, 0.5]], "relaxed_in": "r²SCAN", "starting_structure": "a calculated one, made by putting other elements into a structure from the Materials Project or the Crystallography Open Database and relaxing it with the learned potential PET-OMat"}, "values": {"mean_charges_e": {"Sc": 1.4, "Fe": -1.52, "Zn": -1.28}, "mean_basin_volumes_Å3": {"Sc": 11.9, "Fe": 23.2, "Zn": 23.8}}, "ground_state": {"method": "r²SCAN", "program": "our DFT code", "energy_above_hull_meV_per_atom": 97, "magnetic_order": "ferromagnetic"}, "run_times": {"this_property": ["Our DFT code, r²SCAN single point with Bader charges (4 atoms, 2,800 k-points, spin-polarised): 83 s on 4 vCPUs (Intel Xeon)."]}}